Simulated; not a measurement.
{"formula": "Fr2NaGaP2", "space_group": "Ibam", "property": "spin–orbit splittings at the band edges", "method": {"name": "r²SCAN with spin–orbit coupling", "program": "dft", "known_error": "In our tests on 11 semiconductors with no atom heavier than tellurium, r²SCAN's split-off energies were typically 5% under the measured ones (in Carrier and Wei, arXiv:cond-mat/0403409), while its gaps are usually too narrow, and its spin splittings have had only one test against measurement (Sakano et al., arXiv:1205.3005)."}, "notes": ["The bands, and so the gap, were made self-consistent with spin–orbit coupling, with no atom moved.", "The crystal has an inversion, which with time reversal keeps every level twofold, so no band's spins are split.", "Coordinates of k are in the reciprocal axes of the conventional cell.", "The remaining notes are on the crystal's structure and ground state.", "Nearly all the compounds of Fr from which the hull is built are copies of like elements' compounds, so a missing competing phase is likelier than usual.", "The gap in r²SCAN+rVV10 is typically 20 to 30% too narrow, by our tests."], "structure": {"cell": {"a": 6.722, "b": 16.491, "c": 6.466}, "sites": [["Fr", "8j", 0.2309, 0.1728, 0], ["Na", "4a", 0, 0, 0.25], ["Ga", "4b", 0.5, 0, 0.25], ["P", "8j", 0.1975, 0.422, 0]], "relaxed_in": "r²SCAN+rVV10", "starting_structure": "a guess, made by putting other elements into another crystal's structure, with its cell estimated from like compounds, by learned potentials and a fit to DFT's volumes"}, "values": {"r²SCAN_gap_without_the_coupling_eV": 1.59, "r²SCAN_gap_with_the_coupling_eV": 1.59, "valence_top_at": "near k = (0.32, 0, 0.32)", "conduction_bottom_at": "Γ", "valence_spin_splitting_meV": 0, "valence_spin_splitting_coefficient_α_eV_Å": 0, "conduction_spin_splitting_meV": 0, "conduction_spin_splitting_coefficient_α_eV_Å": 0}, "ground_state": {"method": "r²SCAN+rVV10", "program": "dft", "energy_above_hull_meV_per_atom": 0, "magnetic_order": "none"}, "notes_on_the_results": {"notes": ["Without the coupling, neither edge is a threefold level that lies clear of the other bands, so no split-off energy is given."]}, "run_times": {"this_property": ["r²SCAN single point, 2 runs (12 atoms): 14 s (32 k-points) and 24 s (120 k-points) on 4 vCPUs (Intel Xeon).", "r²SCAN single point with band energies (12 atoms, 32 k-points, bands at 61 k-points): 11 s on 16 vCPUs (Intel Xeon).", "r²SCAN single point with band energies (12 atoms, 32 k-points, bands at 21 k-points): 25 s on 4 vCPUs (Intel Xeon).", "r²SCAN+SOC single point with band energies (12 atoms, 32 k-points, with a search for the band edges over many further k-points): 8.2 min on 16 vCPUs (Intel Xeon).", "Together these used 2.3 vCPU-hours."]}}